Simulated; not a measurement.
{"formula": "NbTe4", "space_group": "P4/mcc", "property": "Seebeck coefficient against doping and temperature", "of": {"carriers": "electrons"}, "method": {"name": "Boltzmann equation at a constant relaxation time, on HSE06's bands with spin–orbit coupling, as our own script fitted them to its levels and r²SCAN's", "program": "The DFT code and BoltzTraP2 26.3.1", "known_error": "In our tests on five undoped semimetals at 300 K, it had the wrong sign in two, and missed the measured coefficients by 8 to 79 μV/K, while it gave another, Fe₂VAl, a false gap of about 1 eV. In later tests with the DFT code on ScAs and WSi₂, whose bands overlap by over 1 eV, it had the right signs, and missed their small coefficients by up to 7 μV/K. Our only test on a doped crystal whose bands overlap by over 0.1 eV in r²SCAN was Cu₃SbSe₄, which is really a semiconductor, and there it missed measured coefficients by up to 370 μV/K."}, "notes": ["Each mass is that of one parabolic band with as many electrons and the same conductivity or Seebeck coefficient. Those are of the electrons alone, and count the undoped crystal's own among them.", "The values without an axis are for grains of all orientations side by side.", "While one sign of carrier conducts, the coefficient depends on how the relaxation time changes with energy, and not on its length. The second set of values has scattering in proportion to the density of states, which in doped crystals missed measurements by more, nearly always falling short, and sometimes had the wrong sign. Among undoped semimetals it had the measured sign in CoSi, NbP, NbAs, TaAs and ScAs, but on r²SCAN's bands not in Fe₂VAl.", "Doping only moves the Fermi level in the static crystal's bands, which is crude at 10²¹ per cm³. Phonon drag and polarons are left out, and whether the crystal can be so doped or so heated isn't calculated.", "The remaining notes are on the crystal's structure and ground state.", "A real form can lie above another if it is made at high pressure or temperature. DFT can also misrank two forms, as r²SCAN puts rutile above anatase, and hcp Co above bcc."], "caution": "Some of these results are doubtful; see the notes after them.", "structure": {"cell": {"a": 6.54, "c": 6.884}, "sites": [["Nb", "2a", 0, 0, 0.25], ["Te", "8m", 0.1424, 0.3258, 0]], "relaxed_in": "r²SCAN+rVV10", "starting_structure": "a calculated one from the Materials Project"}, "values": {"net_doping_per_cm3": [1e+18, 1e+19, 1e+20, 1e+21], "seebeck_coefficient_microvolt_per_K": {"300 K": [-7, -7, -6, -5], "600 K": [-11, -11, -11, -6], "900 K": [-15, -15, -14, -7]}, "seebeck_coefficient_with_scattering_by_density_of_states_microvolt_per_K": {"300 K": [1, 1, 1, 0], "600 K": [0, 0, 0, 4], "900 K": [0, 0, 0, 8]}, "seebeck_coefficient_by_axis_microvolt_per_K": {"a": {"300 K": [-18, -18, -17, -13], "600 K": [-32, -31, -31, -25], "900 K": [-42, -42, -42, -32]}, "c": {"300 K": [1, 1, 1, 3], "600 K": [2, 2, 3, 11], "900 K": [4, 4, 5, 16]}}, "conductivity_over_relaxation_time_1e18_per_ohm_m_s": {"300 K": [120, 120, 130, 140], "600 K": [120, 120, 120, 130], "900 K": [120, 120, 120, 130]}, "conductivity_over_relaxation_time_by_axis_1e18_per_ohm_m_s": {"a": {"300 K": [76, 76, 78, 96], "600 K": [76, 76, 78, 95], "900 K": [75, 76, 77, 93]}, "c": {"300 K": [220, 220, 220, 210], "600 K": [220, 220, 220, 210], "900 K": [210, 210, 210, 200]}}, "undoped_seebeck_coefficient_microvolt_per_K": {"300 K": -7, "600 K": -11, "900 K": -15}, "undoped_seebeck_coefficient_with_scattering_by_density_of_states_microvolt_per_K": {"300 K": 1, "600 K": 0, "900 K": 0}, "undoped_seebeck_coefficient_by_axis_microvolt_per_K": {"a": {"300 K": -18, "600 K": -32, "900 K": -42}, "c": {"300 K": 1, "600 K": 2, "900 K": 4}}, "undoped_conductivity_over_relaxation_time_1e18_per_ohm_m_s": {"300 K": 120, "600 K": 120, "900 K": 120}, "undoped_conductivity_over_relaxation_time_by_axis_1e18_per_ohm_m_s": {"a": {"300 K": 76, "600 K": 76, "900 K": 75}, "c": {"300 K": 220, "600 K": 220, "900 K": 210}}, "undoped_carriers_of_each_sign_per_cm3": {"300 K": 1.1e+21, "600 K": 1.1e+21, "900 K": 1.2e+21}, "fermi_level_above_the_conduction_band_bottom_eV": {"300 K": [0.41, 0.41, 0.42, 0.52], "600 K": [0.4, 0.41, 0.42, 0.52], "900 K": [0.4, 0.4, 0.41, 0.51]}, "conductivity_mass_in_electron_masses": {"300 K": [0.52, 0.52, 0.52, 0.57], "600 K": [0.53, 0.53, 0.53, 0.59], "900 K": [0.55, 0.55, 0.55, 0.62]}, "seebeck_mass_in_electron_masses": {"300 K": [0.78, 0.78, 0.77, 0.83], "600 K": [0.75, 0.75, 0.76, 0.76], "900 K": [0.75, 0.75, 0.75, 0.72]}, "highest_power_factor_over_relaxation_time_1e10_W_per_m_K2_s": {"300 K": 0.55, "600 K": 1.6, "900 K": 2.7}, "doping_at_that_power_factor_per_cm3": {"300 K": 1e+17, "600 K": 1e+17, "900 K": 1e+17}, "seebeck_coefficient_at_that_power_factor_microvolt_per_K": {"300 K": -7, "600 K": -11, "900 K": -15}, "overlap_of_these_bands_eV": 0.89}, "ground_state": {"method": "r²SCAN+rVV10", "program": "dft", "energy_above_hull_meV_per_atom": 18, "magnetic_order": "none"}, "notes_on_the_results": {"notes": ["The bands are r²SCAN's, corrected by a fit to HSE06's own levels at 48 k-points. Near the edges the fit misses a point that is left out of it by about 5 meV, on average.", "The bands have an overlap of 0.89 eV, against an overlap of 0.71 eV in r²SCAN with spin–orbit coupling. A narrow gap or an overlap can change much with the method, and these results with it.", "Within 0.3 eV of their bottom, the conduction bands have minima at a point near k = (0.5, 0.23, 0) (4 valleys) and at A (one valley, 0.26 eV higher). Here k is in the reciprocal axes of the conventional cell. Valleys with a barrier of under 15 meV between them count as one.", "BoltzTraP2 interpolated the bands from 612 k-points that symmetry leaves distinct, and misses further points in and around the overlap by about 5 meV.", "If the real crystal has a gap, even HSE06 may leave it too narrow or closed, since the structure was relaxed without one, which can move the bonds that set it.", "The undoped crystal's own electrons and holes change the coefficient by 10 μV/K or more up to 10²¹ per cm³ at 300 K, up to 10²¹ at 600 K and up to 10²¹ at 900 K, and the second set's often at heavier doping and lower temperature too. Those values hang on the overlap, and on giving electrons and holes the same relaxation time.", "The undoped values hang on the overlap, and the coefficient above all on the assumption that electrons and holes have the same relaxation time. At 300 K the two sets disagree even in its sign, so the bands alone don't settle it.", "The highest power factor is sought among the dopings of 10¹⁷ to 10²¹ per cm³ that give the coefficient the carriers' own sign, and leave the Fermi level within 0.5 eV of the overlap. At 300, 600 and 900 K it is still rising at one of those limits. At 300, 600 and 900 K its coefficient is under 100 μV/K in size, so the carriers' own conduction of heat would leave a poor thermoelectric.", "The remaining notes are on the crystal's structure and ground state.", "The crystal lies 18 meV per atom above another structure of this formula, one from the Materials Project in space group P4/ncc."]}, "run_times": {"this_property": ["r²SCAN single point, 2 runs (10 atoms): 5 s (36 k-points) and 16 s (320 k-points) on 4 vCPUs (AMD EPYC).", "r²SCAN single point with band energies (10 atoms, 150 k-points, bands at 98 k-points): 11 s on 16 vCPUs (AMD EPYC).", "r²SCAN+SOC single point with band energies, 12 runs (10 atoms, 192 k-points): from 14 s (bands at 6 k-points) to 38 s (bands at 83 k-points) on 16 vCPUs (AMD EPYC), summing to 6.0 min.", "Gaussian-process model of a hybrid's correction to the bands, 4 runs: 1 to 2 s each on 4 vCPUs (AMD EPYC), summing to 7 s.", "HSE06+SOC single point with band energies, 6 runs (10 atoms, 3×3×3 k-mesh, light settings): from 3.4 min (bands at 6 k-points) to 8.3 min (bands at 9 k-points) on 32 vCPUs (AMD EPYC), summing to 32 min.", "BoltzTraP2, band interpolation and Boltzmann transport (10 atoms, 12 bands, 612 irreducible k-points): 12 s on 4 vCPUs (AMD EPYC).", "BoltzTraP2, band interpolation and search for valleys (10 atoms, 12 bands, 612 irreducible k-points): 9 s on 4 vCPUs (AMD EPYC).", "Together these used 19 vCPU-hours."]}}